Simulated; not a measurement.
{"formula": "Mn2ScTaO6", "space_group": "P2_1/c", "property": "Bader charges", "method": {"name": "r²SCAN+U (U = 1.7 eV on Mn), with Bader's analysis of the density", "program": "our DFT code", "known_error": "In our tests on over 100 crystals, our DFT code's and VASP's mean charges of an element differed by 0.01 e in the median, and by about 0.3 e at most, in perchlorates, where our DFT code's match a calculation with all the electrons."}, "notes": ["A Bader charge is not an oxidation state: in a salt it's usually smaller, and in an alloy it also counts how the atoms share the space.", "Our own script averages the atoms' charges, and gives any maximum of the density on a bond between two like atoms of a non-metal or metalloid to those atoms.", "The values leave out spin–orbit coupling.", "The remaining notes are on the crystal's structure and ground state.", "In our tests on oxides of divalent Mn or Ni, the gap in r²SCAN with a U was mostly too narrow, by up to 1.8 eV.", "r²SCAN+U can choose the wrong magnetic order, or give one to a crystal that really has none."], "values": {"mean_charges_e": {"Mn": 1.53, "Sc": 2.12, "Ta": 3.02, "O": -1.37}, "mean_basin_volumes_Å3": {"Mn": 10.3, "Sc": 8.2, "Ta": 8.8, "O": 12.6}}, "structure": {"cell": {"a": 5.305, "b": 5.488, "c": 9.391, "beta": 124.33}, "sites": [["Mn", "4e", 0.2554, 0.0458, 0.7479], ["Sc", "2a", 0, 0, 0], ["Ta", "2d", 0.5, 0, 0.5], ["O", "4e", 0.1371, 0.0607, 0.2582], ["O", "4e", 0.2489, 0.6792, 0.0603], ["O", "4e", 0.3965, 0.1937, 0.069]], "relaxed_in": "r²SCAN+U (U = 1.7 eV on Mn)", "starting_structure": "a calculated one from the Alexandria database"}, "ground_state": {"method": "r²SCAN+U", "program": "our DFT code", "energy_above_hull_meV_per_atom": 25, "magnetic_order": "antiferromagnetic"}, "notes_on_the_results": {"notes": ["The remaining notes are on the crystal's structure and ground state.", "Another structure of this formula, one from our own calculations in space group R3, lies 23 meV per atom below the crystal."]}, "run_times": {"this_property": ["Our DFT code, r²SCAN+U single point with Bader charges (20 atoms, 200 k-points, spin-polarised): 85 s on 16 vCPUs (Intel Xeon)."]}}